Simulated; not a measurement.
{"formula": "NbTe4", "space_group": "P4/mcc", "property": "phonon spectrum", "method": {"name": "harmonic phonons by finite displacements in r²SCAN+rVV10", "program": "Our DFT code for the forces and phonopy 4.13 for the interpolation, with our own scripts for the force constants and sums", "known_error": "In our tests of r²SCAN, 11 of 136 crystals with a measured structure had an imaginary mode, and in 7 crystals whose lowest mode was at 20i to 73i cm⁻¹, VASP's lay within 9 cm⁻¹ of it."}, "notes": ["The force constants are from frozen waves at 6 distinct wavevectors, on a superlattice that is at least 13 Å across.", "The electrons are smeared by 0.15 eV, which weakens any anomaly that comes from the Fermi surface.", "The zone's boundary is listed only where a wave doubles the cell.", "In a metal an imaginary mode can depend on the functional: in our test on a compound without moments, one of about 70i cm⁻¹ in r²SCAN was a real 75 in PBEsol.", "The k-points can move a metal's low modes far: in our tests a denser mesh raised one by half in one metal, and made a large imaginary one real in another.", "The dispersion's lines are in the reciprocal axes of the conventional cell, and run from Γ up to the wave that doubles the primitive cell. A point with * is interpolated, which is least sure for the lowest branches, and can make a real mode imaginary.", "A negative frequency is an imaginary one.", "The values leave out spin–orbit coupling.", "The remaining notes are on the crystal's structure and ground state.", "A real form can lie above another if it is made at high pressure or temperature. DFT can also misrank two forms, as r²SCAN puts rutile above anatase, and hcp Co above bcc."], "caution": "Some of these results are doubtful; see the notes after them.", "structure": {"cell": {"a": 6.54, "c": 6.884}, "sites": [["Nb", "2a", 0, 0, 0.25], ["Te", "8m", 0.1424, 0.3258, 0]], "relaxed_in": "r²SCAN+rVV10", "starting_structure": "a calculated one from the Materials Project"}, "values": {"has_imaginary_modes": true, "most_imaginary_frequency_cm-1": -71, "most_imaginary_at": "A", "highest_frequency_cm-1": 229, "optical_frequencies_at_gamma_cm-1": [20, 70, 70, 87, 87, 97, 97, 100, 103, 104, 107, 110, 110, 116, 126, 126, 126, 134, 143, 153, 154, 161, 203, 208, 208, 223, 223], "frequencies_at_zone_boundary_cm-1": {"A": [-71, -71, 59, 59, 61, 61, 70, 70, 70, 70, 103, 103, 112, 112, 112, 112, 120, 120, 125, 125, 145, 145, 145, 145, 159, 159, 216, 216, 216, 216], "R": [-51, -51, 59, 59, 66, 66, 67, 67, 85, 85, 103, 103, 105, 105, 111, 111, 117, 117, 120, 120, 147, 147, 152, 152, 161, 161, 216, 216, 218, 218], "M": [-20, 34, 62, 66, 66, 67, 69, 70, 90, 90, 92, 92, 105, 109, 112, 116, 116, 118, 134, 139, 139, 142, 151, 151, 170, 207, 209, 209, 224, 224], "X": [22, 28, 41, 60, 64, 74, 77, 81, 90, 90, 101, 104, 107, 109, 109, 109, 111, 117, 131, 134, 143, 144, 153, 159, 167, 204, 206, 211, 220, 229], "Z": [35, 35, 41, 41, 41, 41, 93, 93, 98, 98, 98, 98, 104, 104, 118, 118, 118, 118, 119, 119, 128, 128, 153, 153, 167, 167, 218, 218, 218, 218]}, "dispersion_cm-1": {"(ζ, 0, 0)": {"ζ = 0": [0, 0, 0, 20, 70, 70, 87, 87, 97, 97, 100, 103, 104, 107, 110, 110, 115, 126, 126, 126, 134, 143, 153, 154, 161, 203, 208, 208, 223, 223], "ζ = 1/8*": [-6, 8, 22, 25, 71, 71, 84, 84, 95, 96, 100, 104, 104, 107, 110, 110, 117, 122, 127, 127, 138, 143, 152, 155, 162, 203, 208, 209, 222, 224], "ζ = 1/4*": [11, 15, 33, 41, 72, 73, 79, 81, 93, 93, 101, 104, 106, 108, 109, 110, 117, 118, 129, 132, 138, 147, 151, 157, 164, 203, 207, 210, 221, 226], "ζ = 1/2": [22, 28, 41, 60, 64, 74, 77, 81, 90, 90, 101, 104, 107, 109, 109, 109, 111, 117, 131, 134, 143, 144, 153, 159, 167, 204, 206, 211, 220, 229]}, "(ζ, ζ, 0)": {"ζ = 0": [0, 0, 0, 20, 70, 70, 87, 87, 97, 97, 100, 103, 104, 107, 110, 110, 115, 126, 126, 126, 134, 143, 153, 154, 161, 203, 208, 208, 223, 223], "ζ = 1/4*": [22, 22, 39, 51, 66, 72, 73, 85, 92, 93, 97, 99, 103, 108, 110, 115, 117, 117, 131, 134, 139, 148, 150, 155, 167, 204, 209, 209, 223, 225], "ζ = 1/2": [-20, 34, 62, 66, 66, 67, 69, 70, 90, 90, 92, 92, 105, 109, 112, 116, 116, 118, 134, 139, 139, 142, 151, 151, 170, 207, 209, 209, 224, 224]}, "(0, 0, ζ)": {"ζ = 0": [0, 0, 0, 20, 70, 70, 87, 87, 97, 97, 100, 103, 104, 107, 110, 110, 115, 126, 126, 126, 134, 143, 153, 154, 161, 203, 208, 208, 223, 223], "ζ = 1/4*": [9, 19, 19, 30, 61, 61, 90, 90, 96, 98, 99, 99, 104, 106, 112, 112, 119, 123, 124, 124, 132, 137, 153, 154, 160, 187, 212, 212, 222, 222], "ζ = 1/2": [35, 35, 41, 41, 41, 41, 93, 93, 98, 98, 98, 98, 104, 104, 118, 118, 118, 118, 119, 119, 128, 128, 153, 153, 167, 167, 218, 218, 218, 218]}}, "density_of_states": {"bin_width_cm-1": 20, "percent_of_modes": [2, 3, 6, 11, 10, 25, 9, 12, 4, 1, 9, 5], "percent_imaginary": 3.7}, "mean_frequency_cm-1": null, "zero_point_energy_meV_per_atom": null, "vibrational_entropy_J_per_K_mol_atoms": null, "isochoric_heat_capacity_J_per_K_mol_atoms": null}, "ground_state": {"method": "r²SCAN+rVV10", "program": "our DFT code", "energy_above_hull_meV_per_atom": 18, "magnetic_order": "none"}, "notes_on_the_results": {"notes": ["The imaginary modes weren't calculated again with more k-points, although too few can make one where the bands are steep.", "There are imaginary modes at 3 of the 6 wavevectors that were calculated. The lowest calculated mode is 71i cm⁻¹ at A. It has 65% of its kinetic energy on Nb and 35% on Te. Nb moves furthest. So the crystal, as calculated, would distort at 0 K, unless zero-point motion prevents it. Heat can make such a structure stable, which harmonic phonons can't show.", "The sums over the modes don't count as values, since they need every mode to be real. With every imaginary mode, which is 3.7% of all, taken as a real one of the same size, the sums over the zone give a mean frequency of 118 cm⁻¹, a zero-point energy of 22.0 meV per atom, and at 298 K an entropy of 42.8 and a heat capacity of 24.2 J/(K·mol of atoms).", "The remaining notes are on the crystal's structure and ground state.", "The crystal lies 18 meV per atom above another structure of this formula, one from the Materials Project in space group P4/ncc."]}, "run_times": {"this_property": ["Our DFT code, r²SCAN+rVV10 single point (10 atoms, 384 k-points): 37 s on 4 vCPUs (AMD EPYC).", "Our DFT code, r²SCAN+rVV10 single point, 22 runs: from 31 s (10 atoms, 384 k-points) to 1.7 min (20 atoms, 192 k-points) on 16 vCPUs, summing to 24 min.", "phonopy, phonon spectrum and thermal properties from given force constants (10 atoms): 2 s on 4 vCPUs (AMD EPYC).", "phonopy, phonon density of states from given force constants (10 atoms): 2 s on 4 vCPUs (AMD EPYC).", "phonopy, phonon dispersion from given force constants (10 atoms): 1 s on 4 vCPUs (AMD EPYC).", "Together these used 6.6 vCPU-hours."]}}